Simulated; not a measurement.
{"formula": "Mg2V3O8", "space_group": "P6_3mc", "property": "electric field gradients and quadrupole couplings", "method": {"name": "r²SCAN+U (U = 1 eV on V)", "program": "dft", "known_error": "In our tests on 74 crystals, none a known magnet or with a U, 83 quadrupole couplings lay typically 10% from the measured ones, but small ones can be far off, and in four salts with nearly degenerate d orbitals Fe's Mössbauer splittings were mostly 1.6 to 3 times too large."}, "notes": ["The gradients are for atoms at rest. Vzz is the tensor's principal value of largest size. A coupling is the size of eQVzz/h, for the isotope's tabulated quadrupole moment Q (Stone, IAEA, INDC(NDS)-0833, 2021). A site's number counts its element's sites in the structure's order.", "The gradients are those of the magnetic state, whose order, uneven filling of the orbitals or slight distortion can give a site a gradient or an asymmetry that the structure's symmetry forbids. Where it makes a site's atoms differ, the largest is given. An NQR line leaves out the hyperfine field of that order, which would split it.", "The remaining notes are on the crystal's structure and ground state.", "r²SCAN+U can choose the wrong magnetic order, or give one to a crystal that really has none.", "A U can give moments to a compound with one d electron that really has none, as it does the metal SrVO₃, and VO₂, whose ions really pair."], "caution": "Some of these results are doubtful; see the notes after them.", "values": {"sites": {"Mg1": {"Vzz_1e21_V_per_m2": 0.68, "asymmetry": 0.0, "isotope": "25Mg", "quadrupole_coupling_size_MHz": 3.3, "highest_NQR_line_MHz": 0.989}, "Mg2": {"Vzz_1e21_V_per_m2": -0.78, "asymmetry": 0.0, "isotope": "25Mg", "quadrupole_coupling_size_MHz": 3.77, "highest_NQR_line_MHz": 1.13}, "V": {"Vzz_1e21_V_per_m2": 7.36, "asymmetry": 0.89, "Vzz_axis": "at right angles to c", "isotope": "51V", "quadrupole_coupling_size_MHz": 9.25, "highest_NQR_line_MHz": 1.82}, "O1": {"Vzz_1e21_V_per_m2": -4.38, "asymmetry": 0.0, "isotope": "17O", "quadrupole_coupling_size_MHz": 2.71, "highest_NQR_line_MHz": 0.814}, "O2": {"Vzz_1e21_V_per_m2": -2.92, "asymmetry": 0.0, "isotope": "17O", "quadrupole_coupling_size_MHz": 1.81, "highest_NQR_line_MHz": 0.542}, "O3": {"Vzz_1e21_V_per_m2": -2.24, "asymmetry": 0.34, "isotope": "17O", "quadrupole_coupling_size_MHz": 1.39, "highest_NQR_line_MHz": 0.407}, "O4": {"Vzz_1e21_V_per_m2": -3.6, "asymmetry": 0.34, "isotope": "17O", "quadrupole_coupling_size_MHz": 2.23, "highest_NQR_line_MHz": 0.654}}}, "structure": {"cell": {"a": 5.808, "c": 9.378}, "sites": [["Mg", "2b", "1/3", "2/3", 0], ["Mg", "2b", "1/3", "2/3", 0.4034], ["V", "6c", 0.1617, 0.8383, 0.6792], ["O", "2a", 0, 0, 0.067], ["O", "2b", "1/3", "2/3", 0.7903], ["O", "6c", 0.1641, 0.8359, 0.2765], ["O", "6c", 0.4823, 0.5177, 0.5597]], "relaxed_in": "r²SCAN+U (U = 1 eV on V)", "starting_structure": "a calculated one from the Materials Project"}, "ground_state": {"method": "r²SCAN+U", "program": "dft", "energy_above_hull_meV_per_atom": 53, "magnetic_order": "ferromagnetic", "kind_of_order_is_decided_in_this_method": false}, "notes_on_the_results": {"notes": ["By Löwdin's projections, V's d orbitals hold 3.16 electrons, and dxy + dx²−y² − (dxz + dyz)/2 − dz² is +0.56, with z along the axis of Vzz. These counts move charge from anions to cations, so they compare only between sites with like neighbours, and to about 0.03 electron. A positive imbalance makes Vzz more positive, but uneven p orbitals, which aren't counted, often outweigh it.", "Where the asymmetry is near 1, Vzz's sign and axis say little.", "The remaining notes are on the crystal's structure and ground state.", "Another structure of this formula, one from the Materials Project in space group P31c, lies 10 meV per atom below the crystal.", "The magnetic order is undecided, since the lowest states are too close to rank with confidence.", "The electrons with a U may settle in several states, and this is the lowest that a search found in this cell."]}, "run_times": {"this_property": ["r²SCAN+U single point with electric field gradients (26 atoms, 196 k-points, spin-polarised): 41 s on 16 vCPUs (AMD EPYC).", "r²SCAN+U single point (26 atoms, 196 k-points, spin-polarised): 35 s on 16 vCPUs (AMD EPYC).", "Together these used 20 vCPU-minutes."]}}